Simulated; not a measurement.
{"formula": "Ca3Au2In", "space_group": "P4/mmm", "property": "electric field gradients and quadrupole couplings", "method": {"name": "r²SCAN", "program": "dft", "known_error": "In our tests on 74 crystals, 83 quadrupole couplings of various elements lay typically 10% from the measured ones, and within 25% four times in five, though small ones can be far off."}, "notes": ["Spin–orbit coupling is left out, which can move the gradients at and beside Au and In. In our tests it moved some heavy elements' by next to nothing, and Bi's in Bi₂Se₃ by over half."], "caution": "Some of these results are doubtful; see the notes after them.", "values": {"sites": null}, "structure": {"cell": {"a": 3.602, "c": 11.582}, "sites": [["Ca", "1a", 0, 0, 0], ["Ca", "2g", 0, 0, 0.3132], ["Au", "2h", 0.5, 0.5, 0.1594], ["In", "1d", 0.5, 0.5, 0.5]], "relaxed_in": "r²SCAN", "starting_structure": "a calculated one from the Alexandria database"}, "ground_state": {"method": "r²SCAN", "program": "dft", "energy_above_hull_meV_per_atom": 32, "magnetic_order": "none"}, "notes_on_the_results": {"notes": ["The gradients are for atoms at rest. Vzz is the tensor's principal value of largest size, in 10²¹ V/m², and η its asymmetry. C_Q is the size of eQVzz/h, for ¹⁹⁷Au, which has spin 3/2 and Q = +547 mb (Stone, IAEA, INDC(NDS)-0833, 2021). A site's number counts its element's sites in the structure's order. None is given as a value, since a gradient at Au didn't settle.", "The gradient at Au didn't settle, since its Vzz of about −0.05 changes by 0.22 on a coarser mesh of k-points.", "Vzz at other sites: Ca1 −0.67, Ca2 +0.05, In −11.8.", "At another element's site that isn't called unsure, a coarser mesh of k-points may change the gradient by up to a quarter, or by 0.04 × 10²¹ V/m² where it is small."]}, "run_times": {"this_property": ["r²SCAN single point with electric field gradients (6 atoms, 2,560 k-points, 800 eV cutoff): 27 s on 16 vCPUs (AMD EPYC).", "r²SCAN single point with electric field gradients (6 atoms, 1,296 k-points, 800 eV cutoff): 49 s on 4 vCPUs (AMD EPYC).", "Together these used 10 vCPU-minutes."]}}